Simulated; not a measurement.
{"formula": "RbGd(SO4)2·H2O", "space_group": "P2_1/c", "property": "orbital make-up of the electronic states", "method": {"name": "r²SCAN, with Löwdin's projections of the states", "program": "our DFT code", "known_error": "In our tests on 61 crystals, our DFT code and VASP agreed within 0.05 eV on a centre and 1 point on a share nine times in ten, but another choice of orbitals often changes a share by 10 to 60% of itself, and typically moves a centre by 0.1 eV, or by 0.3 for an early metal's d and 0.7 for a metal's p."}, "notes": ["Our DFT code projects the states on free atoms' orbitals, made orthogonal by Löwdin's method, and our own script averages over energy, so counts and shares are approximate.", "A shell's centre is the mean energy of the middle 80% of its filled states, over all its element's atoms, and its marks are the means around their 10% and 90% points. Its count includes its share of the bonds, so a formally empty shell has one too.", "What a shell has below the lowest energy that is counted, as in the 2s bands of N, O and F, is left out, so its count can be short.", "r²SCAN puts Gd's filled 4f states about 3 eV too high, and its empty ones too low.", "Energies are from the valence-band top, and states are counted down to −12 eV, or −17 for Rb 4p. A shell may have gaps between its marks, so its centre is a mean and needn't be a level. Weight in a distant band can pull a mark far out, and the centre too.", "The shares of the highest filled and the lowest empty state are means over any states that are degenerate with them. Those within 0.3 eV can differ, since a flatter band nearby can outweigh that state.", "The rest of the states lies in shells that aren't named, such as most elements' outer s, or in no orbital, as between the atoms. Most metals' empty p shells aren't projected on, so their neighbours' counts and shares take in part of that weight.", "The d shell of Gd is wide enough to take in part of the neighbours' states, so its weight in the filled states can be too high.", "These states are calculated without spin–orbit coupling, which would split Gd 4f and Rb 4p.", "The remaining notes are on the crystal's structure and ground state.", "The gap in r²SCAN is typically 20 to 30% too narrow, by our tests.", "r²SCAN can choose the wrong magnetic order, or give one to a crystal that really has none."], "caution": "The crystal's structure or ground state is in some doubt; see the notes after the results.", "structure": {"cell": {"a": 10.299, "b": 8.334, "c": 10.476, "beta": 119.43}, "sites": [["Rb", "4e", 0.2073, 0.1591, 0.1798], ["Gd", "4e", 0.255, 0.64, 0.039], ["H", "4e", 0.3283, 0.5178, 0.4798], ["H", "4e", 0.4436, -0.0601, 0.1386], ["S", "4e", 0.057, 0.6357, 0.1839], ["S", "4e", 0.5057, 0.706, 0.9024], ["O", "4e", 0.069, 0.7397, 0.5877], ["O", "4e", 0.0859, 0.7069, 0.3241], ["O", "4e", 0.0957, 0.0678, 0.3882], ["O", "4e", 0.1676, 0.5111, 0.2038], ["O", "4e", 0.3422, 0.5835, 0.5622], ["O", "4e", 0.3787, 0.6205, 0.902], ["O", "4e", 0.4048, 0.0902, 0.6301], ["O", "4e", 0.4025, 0.2115, -0.0406], ["O", "4e", 0.4447, 0.6769, 0.2795]], "relaxed_in": "r²SCAN", "starting_structure": "a calculated one from the Materials Project"}, "values": {"filled_shells": {"Rb 4p": {"electrons_per_atom": 6.0, "centre_eV": -7.96, "lower_mark_eV": -8.2, "upper_mark_eV": -7.5}, "Gd 5d": {"electrons_per_atom": 1.1, "centre_eV": -4.02, "lower_mark_eV": -7.8, "upper_mark_eV": -0.8}, "Gd 4f": {"electrons_per_atom": 7.1, "centre_eV": -2.5, "lower_mark_eV": -2.9, "upper_mark_eV": -2.1}, "H 1s": {"electrons_per_atom": 0.3, "centre_eV": -6.85, "lower_mark_eV": -7.5, "upper_mark_eV": -4.2}, "S 3p": {"electrons_per_atom": 1.2, "centre_eV": -5.94, "lower_mark_eV": -6.4, "upper_mark_eV": -4.0}, "O 2p": {"electrons_per_atom": 4.9, "centre_eV": -2.77, "lower_mark_eV": -6.7, "upper_mark_eV": -0.3}}, "shares_within_0.3_eV_of_the_valence_band_top_percent": {"O 2p": 97, "Gd 5d": 1, "Gd 4f": 1, "the rest": 1}, "shares_within_0.3_eV_of_the_conduction_band_bottom_percent": {"Gd 4f": 98, "O 2p": 1, "the rest": 1}, "shares_of_the_highest_filled_state_percent": {"O 2p": 97, "Gd 5d": 1, "Gd 4f": 1, "the rest": 1}, "shares_of_the_lowest_empty_state_percent": {"Gd 4f": 99, "the rest": 1}, "other_spins_edge_below_the_valence_band_top_eV": 0.01, "other_spins_edge_above_the_conduction_band_bottom_eV": 1.46, "top_and_bottom_have_opposite_spins": true}, "ground_state": {"method": "r²SCAN", "program": "our DFT code", "energy_above_hull_meV_per_atom": 0, "magnetic_order": "ferromagnetic", "kind_of_order_is_decided_in_this_method": false}, "notes_on_the_results": {"notes": ["The highest energy at which Rb 4p holds most of the states is −7.76 eV, and the next band begins 0.30 eV above that.", "The remaining notes are on the crystal's structure and ground state.", "The crystal's relaxation moved far from the starting structure.", "The magnetic order is undecided, since the lowest states are too close to rank with confidence."]}, "run_times": {"this_property": ["Our DFT code, r²SCAN single point with density of states (60 atoms, 3×3×3 k-mesh, 294-point k-mesh for the density of states, spin-polarised): 11 min on 16 vCPUs (AMD EPYC)."]}}